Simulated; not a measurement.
{"series": "Loss of an alkene from X in AlCl2X, in the gas", "what_changes": "the ligand X", "about": "These values are gathered from the members' own records, and the series may have further members that aren't given here. A pair of members is compared in the methods that have both. The methods disagree on it if two put it in opposite orders, each by more than any stated margin, and it's otherwise too close to tell if one is within that margin. Signs are counted likewise. A percentage is null where the mean size is within the margin. Agreement between methods doesn't show that they're right.", "quantities": [{"quantity": "the reaction's enthalpy at 298 K, in kJ/mol", "methods_and_checks": ["Single points, in Gaussian bases, on PBE0-D3(BJ) structures, with shared vibrational and spin–orbit terms. CCSD(T) is in a triple-zeta basis, with MP2's correction to quadruple zeta. A member may never have been made. The check that follows covers only the members that are marked as within it. On 16 measured enthalpies of reductive elimination (of H2, CH4, SiH4 or a halogen, mostly from groups 13 and 14), ωB97M-V is off by a mean of 11 kJ/mol (3.7%), and passes the marks that were set beforehand."], "members": [{"member": "AlCl2(NHEt) (X = NHEt, ethylamido)", "ωB97M-V": 63.3, "PBE0-D3(BJ)": 78.6, "r²SCAN-D4": 68.3, "ωB97M(2)": 65.8, "CCSD(T)": 60.0}, {"member": "AlCl2(NHiPr) (X = NHiPr, isopropylamido)", "ωB97M-V": 64.0, "PBE0-D3(BJ)": 75.3, "r²SCAN-D4": 66.2, "ωB97M(2)": 67.2, "CCSD(T)": 62.7}, {"member": "AlCl2(NHtBu) (X = NHtBu, tert-butylamido)", "ωB97M-V": 58.4, "PBE0-D3(BJ)": 65.2, "r²SCAN-D4": 57.7, "ωB97M(2)": 61.6, "CCSD(T)": 57.9}, {"member": "AlCl2(NEtMe) (X = NEtMe, ethylmethylamido)", "ωB97M-V": 76.1, "PBE0-D3(BJ)": 90.3, "r²SCAN-D4": 80.9, "ωB97M(2)": 78.9, "CCSD(T)": 73.3}, {"member": "AlCl2(NEt2) (X = NEt2, diethylamido)", "ωB97M-V": 72.0, "PBE0-D3(BJ)": 85.7, "r²SCAN-D4": 75.9, "ωB97M(2)": 74.6, "CCSD(T)": 69.3}, {"member": "AlCl2(NiPr2) (X = NiPr2, diisopropylamido)", "ωB97M-V": 61.3, "PBE0-D3(BJ)": 69.9, "r²SCAN-D4": 60.0, "ωB97M(2)": 63.2, "CCSD(T)": 59.1}, {"member": "AlCl2(OEt) (X = OEt, ethoxo)", "ωB97M-V": 53.2, "PBE0-D3(BJ)": 66.2, "r²SCAN-D4": 59.2, "ωB97M(2)": 54.4, "CCSD(T)": 47.8}, {"member": "AlCl2(OiPr) (X = OiPr, isopropoxo)", "ωB97M-V": 59.1, "PBE0-D3(BJ)": 67.9, "r²SCAN-D4": 62.4, "ωB97M(2)": 60.0, "CCSD(T)": 54.4}, {"member": "AlCl2(OtBu) (X = OtBu, tert-butoxo)", "ωB97M-V": 62.2, "PBE0-D3(BJ)": 66.6, "r²SCAN-D4": 63.0, "ωB97M(2)": 63.6, "CCSD(T)": 58.7}, {"member": "AlCl2(StBu) (X = StBu, tert-butanethiolato)", "ωB97M-V": 69.5, "PBE0-D3(BJ)": 78.9, "r²SCAN-D4": 70.2, "ωB97M(2)": 73.2, "CCSD(T)": 69.6}], "agreement": {"margin": 4.0, "all methods": {"on_each_member's_sign": {"agree": 10, "disagree": 0}, "on_each_pair's_order": {"agree": 23, "disagree": 0, "too_close_to_tell": 22}}, "PBE0-D3(BJ) against ωB97M-V": {"on_each_member's_sign": {"agree": 10, "disagree": 0}, "on_each_pair's_order": {"agree": 27, "disagree": 0, "too_close_to_tell": 18}, "mean_difference": 10.6, "mean_absolute_difference_as_percent_of_the_mean_size": 16.5, "mean_absolute_difference_in_changes_between_members_as_percent_of_their_mean_size": 52.4}, "r²SCAN-D4 against ωB97M-V": {"on_each_member's_sign": {"agree": 10, "disagree": 0}, "on_each_pair's_order": {"agree": 26, "disagree": 0, "too_close_to_tell": 19}, "mean_difference": 2.47, "mean_absolute_difference_as_percent_of_the_mean_size": 4.5, "mean_absolute_difference_in_changes_between_members_as_percent_of_their_mean_size": 37.7}, "ωB97M(2) against ωB97M-V": {"on_each_member's_sign": {"agree": 10, "disagree": 0}, "on_each_pair's_order": {"agree": 33, "disagree": 0, "too_close_to_tell": 12}, "mean_difference": 2.34, "mean_absolute_difference_as_percent_of_the_mean_size": 3.7, "mean_absolute_difference_in_changes_between_members_as_percent_of_their_mean_size": 14.1}, "CCSD(T) against ωB97M-V": {"on_each_member's_sign": {"agree": 10, "disagree": 0}, "on_each_pair's_order": {"agree": 30, "disagree": 0, "too_close_to_tell": 15}, "mean_difference": -2.63, "mean_absolute_difference_as_percent_of_the_mean_size": 4.1, "mean_absolute_difference_in_changes_between_members_as_percent_of_their_mean_size": 25.7}}}, {"quantity": "the saddle point's enthalpy over the separate reactants at 298 K, in kJ/mol", "methods_and_checks": ["Single points, in Gaussian bases, on PBE0-D3(BJ) structures, with shared vibrational and spin–orbit terms. CCSD(T) is in a triple-zeta basis, with MP2's correction to quadruple zeta. A member may never have been made. The check that follows covers only the members that are marked as within it. A check on 9 measured activation energies (of β-hydride elimination from alkyls of B, Al and Ga, and of the decay of SiH4, Si2H6 and GeH4) missed its marks, as only 5 gave a saddle in PBE0. With ωB97M-V added for such saddles, 9 of the same cases give one, and ωB97M-V is off by a mean of 10 kJ/mol (6.3%), and most on Si2H6, whose saddle lies under its products. Its changes between like molecules are 83% off, and too few are clear for a verdict."], "members": [{"member": "AlCl2(NHEt) (X = NHEt, ethylamido)", "ωB97M-V": 321.6, "PBE0-D3(BJ)": 307.9, "r²SCAN-D4": 300.8, "ωB97M(2)": 323.3, "CCSD(T)": 320.5}, {"member": "AlCl2(NHiPr) (X = NHiPr, isopropylamido)", "ωB97M-V": 313.8, "PBE0-D3(BJ)": 303.7, "r²SCAN-D4": 300.9, "ωB97M(2)": 319.7, "CCSD(T)": 319.6}, {"member": "AlCl2(NHtBu) (X = NHtBu, tert-butylamido)", "ωB97M-V": 302.0, "PBE0-D3(BJ)": 289.7, "r²SCAN-D4": 272.3, "ωB97M(2)": 305.9, "CCSD(T)": 308.2}, {"member": "AlCl2(NEtMe) (X = NEtMe, ethylmethylamido)", "ωB97M-V": 312.1, "PBE0-D3(BJ)": 298.9, "r²SCAN-D4": 292.5, "ωB97M(2)": 315.1, "CCSD(T)": 313.7}, {"member": "AlCl2(NiPr2) (X = NiPr2, diisopropylamido)", "ωB97M-V": 290.2, "PBE0-D3(BJ)": 280.3, "r²SCAN-D4": 277.2, "ωB97M(2)": 294.5, "CCSD(T)": 295.1}, {"member": "AlCl2(OEt) (X = OEt, ethoxo)", "ωB97M-V": 258.5, "PBE0-D3(BJ)": 256.1, "r²SCAN-D4": 241.0, "ωB97M(2)": 259.5, "CCSD(T)": 263.9}, {"member": "AlCl2(OiPr) (X = OiPr, isopropoxo)", "ωB97M-V": 246.2, "PBE0-D3(BJ)": 241.7, "r²SCAN-D4": 225.7, "ωB97M(2)": 246.8, "CCSD(T)": 253.0}, {"member": "AlCl2(OtBu) (X = OtBu, tert-butoxo)", "ωB97M-V": 232.4, "PBE0-D3(BJ)": 226.2, "r²SCAN-D4": 209.9, "ωB97M(2)": 234.1, "CCSD(T)": 242.2}, {"member": "AlCl2(StBu) (X = StBu, tert-butanethiolato)", "ωB97M-V": 198.7, "PBE0-D3(BJ)": 190.4, "r²SCAN-D4": 174.7, "ωB97M(2)": 208.9, "CCSD(T)": 214.5}], "agreement": {"margin": 4.0, "all methods": {"on_each_member's_sign": {"agree": 9, "disagree": 0}, "on_each_pair's_order": {"agree": 33, "disagree": 1, "too_close_to_tell": 2}}, "PBE0-D3(BJ) against ωB97M-V": {"on_each_member's_sign": {"agree": 9, "disagree": 0}, "on_each_pair's_order": {"agree": 35, "disagree": 0, "too_close_to_tell": 1}, "mean_difference": -8.96, "mean_absolute_difference_as_percent_of_the_mean_size": 3.3, "mean_absolute_difference_in_changes_between_members_as_percent_of_their_mean_size": 9.4}, "r²SCAN-D4 against ωB97M-V": {"on_each_member's_sign": {"agree": 9, "disagree": 0}, "on_each_pair's_order": {"agree": 33, "disagree": 1, "too_close_to_tell": 2}, "mean_difference": -20.1, "mean_absolute_difference_as_percent_of_the_mean_size": 7.3, "mean_absolute_difference_in_changes_between_members_as_percent_of_their_mean_size": 12.2}, "ωB97M(2) against ωB97M-V": {"on_each_member's_sign": {"agree": 9, "disagree": 0}, "on_each_pair's_order": {"agree": 34, "disagree": 0, "too_close_to_tell": 2}, "mean_difference": 3.59, "mean_absolute_difference_as_percent_of_the_mean_size": 1.3, "mean_absolute_difference_in_changes_between_members_as_percent_of_their_mean_size": 6.6}, "CCSD(T) against ωB97M-V": {"on_each_member's_sign": {"agree": 9, "disagree": 0}, "on_each_pair's_order": {"agree": 34, "disagree": 0, "too_close_to_tell": 2}, "mean_difference": 6.13, "mean_absolute_difference_as_percent_of_the_mean_size": 2.3, "mean_absolute_difference_in_changes_between_members_as_percent_of_their_mean_size": 10.6}}}]}